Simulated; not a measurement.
{"formula": "Be2SnGeP4", "space_group": "I-4", "property": "shifts of the vibrations at Γ with pressure", "method": {"name": "harmonic modes at Γ, from force constants by perturbation theory in r²SCAN, in cells with 2% less and more volume, with the shape and atoms relaxed", "program": "The DFT code, with our own scripts for the modes and their slopes", "known_error": "In our tests on 14 insulators without moments, half of 62 measured slopes, all under 10 cm⁻¹ per GPa, were met within 0.4, and nine in ten within 1.1."}, "notes": ["A Grüneisen parameter is −d ln ν/d ln V, and a slope is that times the frequency over the bulk modulus, both at zero pressure and 0 K.", "In our tests, two codes' Grüneisen parameters differed by up to 0.15 for lines above 170 cm⁻¹, and mostly by up to 0.4 for those from 90 to 150, and none under 90 was compared. For a line near 90 cm⁻¹ that pressure softens fast, they were −5.9 and −4.4.", "Polar modes are taken at their transverse frequencies.", "The values leave out spin–orbit coupling.", "The remaining notes are on the crystal's structure and ground state.", "The gap in r²SCAN is typically 20 to 30% too narrow, by our tests."], "values": {"highest_mode_slope_cm-1_per_GPa": 12.6, "highest_mode_gruneisen_parameter": 1.78, "least_gruneisen_parameter_of_modes_from_50_cm-1": -0.5, "modes": [{"frequency_cm-1": 122, "symmetry": "E", "allowed_in": "Raman and infrared", "gruneisen_parameter": -0.5, "slope_cm-1_per_GPa": -0.7, "kinetic_energy_and_motion": "Sn 41%, Ge 33%, P 24%"}, {"frequency_cm-1": 155, "symmetry": "B", "allowed_in": "Raman and infrared", "gruneisen_parameter": 0.2, "slope_cm-1_per_GPa": 0.4, "kinetic_energy_and_motion": "Sn 51%, P 22%, Ge 21%"}, {"frequency_cm-1": 198, "symmetry": "B", "allowed_in": "Raman and infrared", "gruneisen_parameter": 0.11, "slope_cm-1_per_GPa": 0.2, "kinetic_energy_and_motion": "P 47%, Ge 36%, Be 16%"}, {"frequency_cm-1": 222, "symmetry": "E", "allowed_in": "Raman and infrared", "gruneisen_parameter": 0.05, "slope_cm-1_per_GPa": 0.1, "kinetic_energy_and_motion": "P 68%"}, {"frequency_cm-1": 312, "symmetry": "A", "allowed_in": "Raman", "gruneisen_parameter": 1.17, "slope_cm-1_per_GPa": 4.3, "kinetic_energy_and_motion": "P 100%"}, {"frequency_cm-1": 326, "symmetry": "A", "allowed_in": "Raman", "gruneisen_parameter": 1.08, "slope_cm-1_per_GPa": 4.2, "kinetic_energy_and_motion": "P 100%"}, {"frequency_cm-1": 328, "symmetry": "E", "allowed_in": "Raman and infrared", "gruneisen_parameter": 0.91, "slope_cm-1_per_GPa": 3.6, "kinetic_energy_and_motion": "P 61%, Ge 18%"}, {"frequency_cm-1": 359, "symmetry": "B", "allowed_in": "Raman and infrared", "gruneisen_parameter": 0.97, "slope_cm-1_per_GPa": 4.1, "kinetic_energy_and_motion": "P 77%"}, {"frequency_cm-1": 360, "symmetry": "E", "allowed_in": "Raman and infrared", "gruneisen_parameter": 1.13, "slope_cm-1_per_GPa": 4.8, "kinetic_energy_and_motion": "P 79%"}, {"frequency_cm-1": 365, "symmetry": "A", "allowed_in": "Raman", "gruneisen_parameter": 1.02, "slope_cm-1_per_GPa": 4.4, "kinetic_energy_and_motion": "P 100%"}, {"frequency_cm-1": 379, "symmetry": "B", "allowed_in": "Raman and infrared", "gruneisen_parameter": 0.96, "slope_cm-1_per_GPa": 4.3, "kinetic_energy_and_motion": "P 86%"}, {"frequency_cm-1": 498, "symmetry": "E", "allowed_in": "Raman and infrared", "gruneisen_parameter": 1.86, "slope_cm-1_per_GPa": 11.0, "kinetic_energy_and_motion": "Be 88%; stretches Be–P"}, {"frequency_cm-1": 554, "symmetry": "B", "allowed_in": "Raman and infrared", "gruneisen_parameter": 1.57, "slope_cm-1_per_GPa": 10.3, "kinetic_energy_and_motion": "Be 86%; stretches Be–P"}, {"frequency_cm-1": 555, "symmetry": "E", "allowed_in": "Raman and infrared", "gruneisen_parameter": 1.56, "slope_cm-1_per_GPa": 10.3, "kinetic_energy_and_motion": "Be 80%, P 20%; stretches Be–P"}, {"frequency_cm-1": 594, "symmetry": "B", "allowed_in": "Raman and infrared", "gruneisen_parameter": 1.78, "slope_cm-1_per_GPa": 12.6, "kinetic_energy_and_motion": "Be 82%, P 18%; stretches Be–P"}], "bulk_modulus_GPa": 84, "percent_change_of_axes_for_1_percent_of_volume": {"a": 0.34, "c": 0.32}}, "structure": {"cell": {"a": 5.298, "c": 10.646}, "sites": [["Be", "2a", 0, 0, 0], ["Be", "2c", 0, 0.5, 0.25], ["Sn", "2b", 0, 0, 0.5], ["Ge", "2d", 0, 0.5, 0.75], ["P", "8g", 0.2121, 0.235, 0.1302]], "relaxed_in": "r²SCAN", "starting_structure": "a calculated one from the Open Quantum Materials Database"}, "ground_state": {"method": "r²SCAN", "program": "dft", "energy_above_hull_meV_per_atom": 15, "magnetic_order": "none"}, "notes_on_the_results": {"notes": ["A separate calculation of its harmonic spectrum, by frozen waves, found no imaginary mode at its own wavevectors."]}, "run_times": {"this_property": ["r²SCAN relaxation in a fixed cell, 5 runs (8 atoms, 245 k-points): from 6 s (2 steps) to 10 s (3 steps) on 16 vCPUs (AMD EPYC), summing to 35 s.", "r²SCAN DFPT Γ-point phonons with their ground state, 3 runs (8 atoms, 144 k-points): 12 to 17 s each on 16 vCPUs (AMD EPYC), summing to 45 s.", "Together these used 21 vCPU-minutes."]}}